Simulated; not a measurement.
{"formula": "CsK2NpO4", "space_group": "C2/m", "property": "relaxed structure and formation energy", "method": {"name": "r²SCAN+U (U = 1 eV on Np)", "program": "dft", "known_error": "On 18 oxides and halides of Np and Pu in our tests, each left out of the fit of its elements' energies, it missed measured formation enthalpies by 0.04 eV per atom on average, but, partly against estimated enthalpies, it put some halides 0.05 to 0.27 too low."}, "notes": ["The values with spin–orbit coupling rest on a further run, with no atom moved and the spins started along c. All the others leave it out.", "The hull is built from a list of measured and predicted phases of these elements, in the same method. Most of those were relaxed by a learned potential and then loosely by DFT, which in a few left the potential's cell as it was.", "The energies of the metals with a U, and of O₂, F₂ and Cl₂, each have a shift that is fitted to measured formation enthalpies.", "A label such as O1 counts that element's sites, in the structure's order.", "The formation energy is relative to bcc Cs, bcc K, Np's fitted energy and O₂'s fitted energy.", "Our list of phases has no other structure of this formula, so none was compared.", "The moments on neptunium are the spins alone, without the orbital moment, which opposes the spin and is usually as large or larger. The real moments on neptunium, and their order, may be quite different, or they may vanish.", "Neptunium has no stable isotope, so this crystal is radioactive.", "The formation energy isn't corrected for spin–orbit coupling.", "In our tests on NpO₂ and PuO₂, the gap in r²SCAN+U was 0.9 to 1.4 eV too narrow (against the measured gaps in McCleskey et al., J. Appl. Phys. 113, 013515, 2013).", "With spin–orbit coupling a gap in r²SCAN+U is usually too narrow, so it needn't be nearer the real one than the gap without.", "r²SCAN+U can choose the wrong magnetic order, or give one to a crystal that really has none."], "caution": "Some of these results are doubtful; see the notes after them.", "values": {"formation_energy_eV_per_atom": -2.413, "energy_above_hull_meV_per_atom": 31, "band_gap_eV": 1.59, "gap_is_direct": false, "least_direct_gap_eV": 1.6, "density_g_per_cm3": 5.27, "volume_Å3_per_atom": 20.18, "magnetic_order": "ferromagnetic", "kind_of_order_is_decided_in_this_method": false, "net_moment_μB_per_formula_unit": 2.0, "band_gap_with_spin_orbit_eV": 1.47, "dimensions_of_bonding": 3, "is_polar": false, "nearest_neighbours_Å": {"Np–O": 1.98, "K–O": 2.64, "Cs–O": 3.02}, "neighbours": {"Cs": "6 O (4 at 3.02 and 2 at 3.03 Å)", "K": "5 O (2 at 2.64, 1 at 2.66 and 2 at 2.84 Å)", "Np": "6 O (2 at 1.98 and 4 at 2.32 Å, the nearest two 180° apart) [NpO₆ octahedron, uneven bonds, angles 78 to 102°]", "O1": "2 Np at 2.32 Å (102° apart), 3 K (1 at 2.66 and 2 at 2.84 Å) and 1 Cs at 3.03 Å", "O2": "1 Np at 1.98 Å, 2 K at 2.64 Å and 2 Cs at 3.02 Å"}, "shortest_distances_of_other_pairs_Å": {"K–K": 3.5, "Cs–Cs": 3.6, "Np–Np": 3.6, "K–Np": 3.66, "Cs–K": 3.93}, "lowest_mixture_of_other_formulas": [{"formula": "K2NpO3", "space_group": "C2/c", "share_of_atoms": 0.375, "formation_energy_eV_per_atom": -2.644, "structure_is_by_analogy": true}, {"formula": "Cs4NpO5", "space_group": "I4/m", "share_of_atoms": 0.312, "formation_energy_eV_per_atom": -2.3, "structure_is_by_analogy": true}, {"formula": "K4NpO5", "space_group": "P-1", "share_of_atoms": 0.312, "formation_energy_eV_per_atom": -2.35, "structure_is_by_analogy": true}], "energy_above_that_mixture_meV_per_atom": 31}, "structure": {"cell": {"a": 12.423, "b": 3.603, "c": 7.301, "beta": 98.89}, "sites": [["Cs", "2a", 0, 0, 0], ["K", "4i", 0.2497, 0, 0.7055], ["Np", "2d", 0, 0.5, 0.5], ["O", "4i", 0.0961, 0, 0.4076], ["O", "4i", 0.4007, 0, 0.2604]], "relaxed_in": "r²SCAN+U (U = 1 eV on Np)", "before_relaxation": {"source": "a calculated one from the Alexandria database", "space_group": "C2/m", "cell": {"a": 12.561, "b": 3.605, "c": 7.383, "beta": 98.24}, "sites": [["Cs", "2a", 0, 0, 0], ["K", "4i", 0.2471, 0, 0.7052], ["Np", "2d", 0, 0.5, 0.5], ["O", "4i", 0.094, 0, 0.408], ["O", "4i", 0.4019, 0, 0.2607]]}}, "notes_on_the_results": {"notes": ["DFT reaches this structure both by itself and after a learned potential has taken the relaxation's first steps. No distortion of lower symmetry was looked for, except any that an order of spins or orbitals brings, so the crystal may be unstable against one.", "Another state ties with parallel spins, which are shown by convention.", "Through its 6 O, Np shares edges with 2 Np. That count leaves out Cs and K.", "The magnetic order is undecided, since the lowest states are too close to rank with confidence.", "The gap depends on the order: in r²SCAN+U and on the same k-points, another state, with opposed spins and no net moment, has a gap that is 0.13 eV wider.", "Occupations of the f shells' natural orbitals, out of 1 for each spin, with U = 1 eV on Np: Np, majority 1.00, 0.98, 0.44, 0.20, 0.19, 0.09, 0.08 and minority 0.28, 0.15, 0.14, 0.08, 0.06, 0.04, 0.00. These 5f orbitals are found without spin–orbit coupling, which would mix them, so the real states are combinations of them.", "The electrons with a U may settle in several states, and this is the lowest that a search found in this cell.", "The band gap is indirect, from the zone-boundary point k = (1, 0, −0.5) to the zone-boundary point k = (0, 0, 0.5). Both edges of the gap belong to the majority spin. The least direct gap within one spin lies at the zone-boundary point k = (0, 0, 0.5). Here k is in the reciprocal axes of the conventional cell."]}, "run_times": {"relaxation_and_ground_state": ["The learned potential PET-OMat, first guess at the structure, which DFT may not use (8 atoms): 14 s on 4 vCPUs (Intel Xeon).", "r²SCAN+U single point, 16 runs: from 11 s (8 atoms, 36 k-points, spin-polarised, light settings) to 57 s (16 atoms, 24 k-points, spin-polarised, light settings) on 4 vCPUs (Intel Xeon), summing to 8.8 min.", "r²SCAN+U single point, 9 runs (spin-polarised): from 17 s (32 atoms, 18 k-points, light settings) to 79 s (32 atoms, 32 k-points, light settings) on 16 vCPUs (Intel Xeon), summing to 5.4 min.", "r²SCAN+U search for the lowest filling of the orbitals, 3 runs (8 atoms, 16 k-points, spin-polarised, light settings): 14 to 34 s each on 4 vCPUs (Intel Xeon), summing to 63 s.", "r²SCAN+U relaxation, 2 runs (8 atoms, spin-polarised): 16 s (120 k-points, 2 steps) and 65 s (108 k-points, 9 steps) on 16 vCPUs.", "r²SCAN+U relaxation (8 atoms, 48 k-points, spin-polarised, 6 steps): 2.3 min on 4 vCPUs (Intel Xeon).", "r²SCAN+U single point with band energies, 2 runs (8 atoms, 240 k-points, spin-polarised): 27 s (bands at 10 k-points) and 34 s (bands at 112 k-points) on 16 vCPUs (Intel Xeon).", "r²SCAN+U single point with band energies (8 atoms, 48 k-points, bands at 12 k-points, spin-polarised): 38 s on 4 vCPUs (Intel Xeon).", "r²SCAN+U+SOC single point with band energies, 2 runs (8 atoms, 48 k-points): 32 s (bands at 12 k-points) and 2.1 min (with a search for the band edges over many further k-points) on 16 vCPUs (Intel Xeon).", "Together these used 3.7 vCPU-hours."]}}